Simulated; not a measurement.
{"step": "AlH3(N(CH3)3)* → AlH2(N(CH3)3)* + H*", "covered_by": "F*, 14 in the cell, or 13.0 a nm²", "face": "RuAl(100)", "about": "Part of a network of reactions for the thermal atomic layer deposition of RuAl on itself. The slab was cut from the crystal at rev-vdW-DF2's lattice (a = 2.993 Å), and is 8.8 Å thick, with its lowest 57% of atoms held and Al outermost. In rev-vdW-DF2 it had the lowest surface energy of 8 endings of 5 low-index faces that aren't polar, each in its smallest cell, at chemical potentials midway between those of the film's equilibria with its two neighbouring solids. In rev-vdW-DF2's tests of this slab with Cl, CO and an adatom, a finer k-mesh than the energies' moved an energy of adsorption by up to 0.02 eV (0.9%), a wider cell (where the site was the same) by 0.02 eV (0.9%), and more held layers by 0.02 eV (1.2%), where the percentages are of those energies' mean size.", "method": "Plane-wave PAW DFT in our DFT code. rev-vdW-DF2 made the structures and vibrations, from starts that learned potentials proposed, and r²SCAN+rVV10, optB88-vdW and RPBE are single points on those structures. optB88-vdW is close kin to rev-vdW-DF2, so their agreement shows little. RPBE has no dispersion, so it binds large fragments too weakly, to the slab and to each other. A star marks what is adsorbed. Energies are electronic, with no zero-point energy unless they say so. PET-MAD ran with D3 dispersion. The slab is Al48Ru36, with its lowest 48 atoms held, in a cell of 1.07 nm² by 27.5 Å, with a dipole correction. Its k-mesh is 2×2 shifted for structures and 3×3 for energies, which are extrapolated from a Gaussian smearing of 0.2 eV. Each energy had a search for lower electronic states. rev-vdW-DF2's also tested for a magnet, and the other methods have spin only where it found one. In a bond or a structure the slab's atoms are marked (s) and the layer's (l), and z is from the slab's highest atom under the layer alone. Atoms count as bonded within 1.22 times the sum of their covalent radii plus 0.1 Å, and hollows of different stacking aren't told apart. Wavenumbers are with the slab held still, so by the reduced mass the stretch of a bond to one of its atoms is too low, by up to about half where that atom is much the lighter. The layer is held still too, so the stretch of a heavy atom's bond to one of its light atoms can be several times too low. The layer's copies are spectators, and whatever the equation names is added to them. Every structure has that same count, which stay whole on the slab but are arranged anew, and its energy is taken against the layer alone, as its own search arranged it, which needn't be the lowest way. What is added can squeeze the spectators into the rest of a small cell, which can cost more than on a wide face at this coverage. Only a metal atom that is added, bare or in a complex, may bond to spectators, and not if one of its ligands is their like. Any other bond to one counts as another species, and so as another step. Whether such a layer would form, or last at a process's temperature, isn't tested here. Each reactant and product is at its lowest found, in a cell of its own with the whole layer. But AlH3(N(CH3)3)* was sought by landing the free molecule, so a lower form may lie behind a barrier. A path may pass through such a form, and the values still count from the given one.", "the_layer_alone_in_rev-vdW-DF2": {"copies_by_their_bonds": {"F to 2 Al": 10, "F to 1 Al": 4}, "it_rebuilds_the_face": "It moves atoms of the slab by up to about 1.0 Å."}, "search": "The learned potential PET-MAD began 18 scans and 40 guesses with the bonds half made, tried tops in 80 further arrangements of the spectators, and refined the lowest. DFT tried 3 of its lowest paths, and a lower one may exist. Moves between sites, of the spectators too, are taken to be faster than the step.", "known_errors": ["Against 15 barriers of small molecules on Ru, Rh, Ir and NiAl, derived from measurements (three are those of functionals that match molecular beams, one of them RPBE), the mean absolute error was 0.41 eV (46% of the mean size) in rev-vdW-DF2, 0.50 (55%) in r²SCAN+rVV10, 0.35 (39%) in optB88-vdW and 0.16 (18%) in RPBE. On average rev-vdW-DF2 put the 7 from the gas 0.56 eV (77%) too low, the 5 splittings on the surface 0.29 eV (31%) too low and the 3 recombinations 0.28 eV (22%) too high. In rev-vdW-DF2, 29 differences between them of over 0.2 eV (0.87 on average) were 58% off, and 86% had the right sign. So rev-vdW-DF2 missed our pass mark (0.2 eV and 25%, with differences under 50% off and 85% right in sign). RPBE met it. Trends between faces are barely tested. No measured case had a halogen, a precursor or a large ligand, or was on Mo or a silicide.", "In all 26 whole reactions that were checked against tabulated enthalpies (of metal halides, carbonyls and RuO₄), all four methods put the way from the gaseous precursor to the film too far uphill, by a mean 1.6 to 1.9 eV a molecule (47% to 57% of the mean size). Their spread doesn't show this error, and how it's shared among the steps is unknown.", "That check is of clean faces. Among spectators only two values were checked, water's binding among O on Ru and CO's barrier to burning among O on Rh (with 0.44 of a layer, against the measured 0.5), and the mean absolute error was 0.18 eV (20% of the mean size) in rev-vdW-DF2, 0.33 (37%) in r²SCAN+rVV10, 0.18 (21%) in optB88-vdW and 0.27 (30%) in RPBE. These are too few for a pass.", "A lower arrangement may exist. A fragment that is no step's reactant has seldom had such a start.", "Of 161 random states and tops on covered faces, a search twice as long from another seed found one lower by over 0.1 eV for 29 (18%), by 1.12 eV at most, and only a higher one for 25. It found one for 1 of the 2 that had none.", "In 14 random cases with no spin in the narrower cells, VASP's r²SCAN+rVV10 gave the saddles' heights over their two ends within 0.008 eV of this program's on average (1.0% of their mean size), and 0.04 eV at worst."], "outcome": "On the lowest proposed path DFT found no saddle, and its start relaxed straight to the products. The top is no stationary point: DFT relaxed it with its reacting coordinates held where PET-MAD's path was highest, and with springs on any other bond within the adsorbate that was about to part.", "top_above_the_reactants_eV": {"covered": {"rev-vdW-DF2": -0.05, "r²SCAN+rVV10": -0.07, "optB88-vdW": -0.07, "RPBE": -0.16, "range": "0.11 eV, of values near zero (0.02 eV without RPBE)"}, "clean": {"rev-vdW-DF2": 0.88, "r²SCAN+rVV10": 1.01, "optB88-vdW": 0.86, "RPBE": 0.84}}, "top_above_the_free_molecule_eV": {"covered": {"rev-vdW-DF2": -2.2, "r²SCAN+rVV10": -2.7, "optB88-vdW": -2.19, "RPBE": -0.85, "range": "1.85 eV, 93% of their mean size (0.51 eV without RPBE)", "signs": "agree"}, "clean": {"rev-vdW-DF2": -1.23, "r²SCAN+rVV10": -1.32, "optB88-vdW": -1.21, "RPBE": -0.44}}, "entrance": "PET-MAD pressed the molecule through the layer onto the slab and lifted it off in several ways, and DFT relaxed only the highest point of the lowest one or two, with the height of its centre held and springs that keep its bonds from stretching far, which can raise it. A point whose layer then moved by over 0.8 Å is passed over, so the easiest way in may be lower. It lay 2.0 Å from the slab, and at -0.69 eV against the free molecule in rev-vdW-DF2. So no clear barrier over the gas was seen, but the potential may hide one further in. In rev-vdW-DF2 it takes 0.8 eV/Å to hold it there, so it's on a steep slope, and the top lies elsewhere. The layer moved by up to 0.4 Å in that relaxation, so a point further in may lie higher.", "rates": {"about": "By transition-state theory, at kT/h over the highest in free energy of the top and the two sides, with no tunnelling, diffusion or count of equivalent paths. Where two fragments meet, a constant is per site, and is to be multiplied by both coverages. The adsorbate's atoms vibrate harmonically on a rigid slab, with imaginary modes and those under 50 cm⁻¹ raised to that, which understates the entropy of what is loosely bound. They leave out the layer's own vibrations and the entropy of its arrangements. The products apart have no energy here, so no rise to them is counted.", "°C": [200, 300, 400], "forward": {"rev-vdW-DF2_zero_point_change_to_the_top_eV": 0.01, "rev-vdW-DF2_prefactor_over_the_top_at_300_°C_per_s": "1.6e+12", "log10_rate_constant_per_s": {"rev-vdW-DF2": [12.6, 12.5, 12.4], "r²SCAN+rVV10": [12.8, 12.7, 12.6], "optB88-vdW": [12.8, 12.7, 12.6], "RPBE": [13.0, 13.1, 13.1], "range": [0.4, 0.6, 0.7], "range_without_RPBE": [0.2, 0.2, 0.2]}}, "from_the_gas": {"about": "Of an ideal gas that is trapped at every collision, and then either leaves or takes this step, on 15 sites a nm². It assumes a free way to where the path begins, which may be a ready hole in the layer, so the real chance may be orders of magnitude lower.", "collisions_per_site_and_s_at_10_Pa": [8600.0, 7800.0, 7200.0], "log10_chance_per_collision_if_the_way_in_is_free": {"rev-vdW-DF2": [0.0, 0.0, 0.0], "r²SCAN+rVV10": [0.0, 0.0, 0.0], "optB88-vdW": [0.0, 0.0, 0.0], "RPBE": [-0.3, -0.8, -1.3], "range": [0.3, 0.8, 1.3], "range_without_RPBE": [0.0, 0.0, 0.0]}}}, "in_rev-vdW-DF2": {"apart": {"AlH3(N(CH3)3)*": "Al to 3 Al; H to 1 Al (×2); H to 1 Ru; Al to a spectator's F (×2)", "H*": "H to 1 Ru"}, "along_the_path": {"top": {"eV_against_the_top_on_the_structures_mesh": 0.0, "parting_Al1–H16_Å": 1.8, "bonded": "Al to 3 Al; H to 1 Al (×2); H to 1 Ru; Al to a spectator's F (×2)"}, "after": {"eV_against_the_top_on_the_structures_mesh": -0.37, "parting_Al1–H16_Å": 3.09, "bonded": "Al to 3 Al; H to 1 Al (×2); H to 2 Al and 2 Ru; Al to a spectator's F (×2)"}}, "at_the_top": {"bonds_to_the_slab_Å": {"Al1–Al(s)": [2.81, 2.89, 3.16], "H15–Al(s)": [1.7], "H16–Ru(s)": [1.62], "H17–Al(s)": [1.77]}, "own_bonds_Å": {"Al1–N6": 1.99, "C2–N6": 1.5, "N6–C7": 1.5, "N6–C11": 1.49, "Al1–H15": 1.74, "Al1–H16": 1.8, "Al1–H17": 1.63}, "bader_charge_e": 0.45, "bader_charges_e": {"Al1": 2.45, "C2": 0.26, "N6": -1.14, "C7": 0.27, "C11": 0.29}, "work_function_eV": {"the_layer_alone": 6.66, "with_it": 4.07}, "wavenumbers_cm-1": "34 60 63 140 197 217 253 298 308 309 369 386 404 414 433 489 560 737 802 910 961 978 1038 1090 1092 1132 1218 1224 1236 1241 1401 1403 1432 1436 1439 1442 1461 1463 1469 1558 1829 2192 2938 2943 2946 3020 3026 3027 3043 3054 3057", "to_the_nearest_spectators_Å": ["Al1–F(l) 1.78", "Al1–F(l) 1.81", "H3–F(l) 2.41"], "structure_Å": "Al1 0.00 0.00 1.29; C2 1.89 -0.15 3.40; H3 2.45 -0.80 2.72; H4 2.16 0.89 3.20; H5 2.15 -0.40 4.45; N6 0.42 -0.33 3.20; C7 0.06 -1.75 3.51; H8 0.29 -1.96 4.57; H9 -1.00 -1.91 3.32; H10 0.65 -2.43 2.87; C11 -0.34 0.58 4.10; H12 -0.11 0.34 5.15; H13 -1.41 0.45 3.92; H14 -0.06 1.62 3.89; H15 1.55 0.60 0.77; H16 -0.48 0.39 -0.40; H17 0.62 -1.41 0.78; Al(s) -0.91 2.58 -0.29; Al(s) 1.65 0.53 -0.92; Al(s) -0.02 -2.05 -0.75; Ru(s) -0.64 0.15 -1.99; F(l) -0.51 1.70 1.35; F(l) -1.75 -0.46 1.26; F(l) 4.02 -1.01 0.90"}}, "notes": ["Where a top lies below the reactants or the products, the barrier is only the rise to the higher of those."], "doubts": ["Some of these results are doubtful; see the notes after them."], "notes_on_the_results": {"doubts": ["In rev-vdW-DF2 3 of 6 starts of AlH3(N(CH3)3)* didn't stay as they were. The lowest of those became AlH2(N(CH3)3)* + H*, 0.44 eV below the given state, which may be short-lived.", "H*, with the layer, moves an atom of the slab by about 0.98 Å, so it doesn't simply lie on the face as that was cut.", "The top, with the layer, moves an atom of the slab by about 0.81 Å, so it doesn't simply lie on the face as that was cut.", "Another path has a saddle in rev-vdW-DF2, at +0.13 eV from this top."]}, "run_times": ["a search for a fragment's layers with the learned potential PET-MAD (109 atoms): 2,915 s on 16 vCPUs (AMD EPYC).", "anneals by molecular dynamics, and relaxations with a learned potential, and not DFT (98 atoms): 119 s on one shared H100.", "relaxations with a learned potential, and not DFT (98 atoms): 1 s on one shared H100.", "rev-vdW-DF2 relaxation of a slab in our DFT code, 5 runs (98 atoms): 76 to 440 s each on 16 vCPUs (AMD EPYC, Intel Xeon).", "rev-vdW-DF2 single point on a slab in our DFT code, with a search for lower electronic states, 4 runs (98 to 115 atoms): 65 to 380 s each on 16 vCPUs (AMD EPYC, Intel Xeon).", "a search for a fragment's poses with the learned potential PET-MAD (101 atoms): 1,274 s on 16 vCPUs (AMD EPYC).", "a search for a step's saddles with the learned potential PET-MAD, 2 runs (101 to 115 atoms): 1,326 to 2,280 s each on 16 vCPUs (AMD EPYC, Intel Xeon).", "a search for a fragment's poses among spectators with the learned potential PET-MAD (115 atoms): 1,800 s on 16 vCPUs (AMD EPYC).", "rev-vdW-DF2 search for a saddle and its ends in our DFT code, with the learned potential PET-MAD choosing the steps (115 atoms): 653 s on 16 vCPUs (AMD EPYC).", "r²SCAN+rVV10 single point on a slab in our DFT code, with a search for lower electronic states, 2 runs (98 to 115 atoms): 108 to 167 s each on 16 vCPUs (AMD EPYC).", "optB88-vdW single point on a slab in our DFT code, with a search for lower electronic states, 2 runs (98 to 115 atoms): 55 to 146 s each on 16 vCPUs (AMD EPYC, Intel Xeon).", "RPBE single point on a slab in our DFT code, with a search for lower electronic states, 2 runs (98 to 115 atoms): 24 to 128 s each on 16 vCPUs (AMD EPYC, Intel Xeon).", "rev-vdW-DF2 force constants of an adsorbate by finite differences in our DFT code, 3 runs (115 atoms): 546 to 835 s each on 16 vCPUs (AMD EPYC, Intel Xeon)."]}